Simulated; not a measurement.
{"formula": "CeVO3", "space_group": "P2_1/c", "property": "a calculation that gave no result", "of": {"calculation": "the electrons' response", "settings": {"functional": "hse06"}}, "method": {"name": "the electrons' response in HSE06, for the crystal as relaxed in r²SCAN+U (U = 1 eV on Ce and 1 eV on V)", "program": "dft"}, "notes": ["The remaining notes are on the crystal's structure and ground state.", "In our tests on oxides, the gap in r²SCAN with a U missed measured ones by 0.5 eV on average, and was about as often too wide as too narrow.", "r²SCAN+U can choose the wrong magnetic order, or give one to a crystal that really has none.", "With a U, an order of the d orbitals can distort a crystal far more than it really does."], "caution": "The crystal's structure or ground state is in some doubt; see the notes after the results.", "structure": {"cell": {"a": 7.709, "b": 5.515, "c": 5.655, "beta": 90.19}, "sites": [["Ce", "4e", 0.2501, 0.0102, 0.459], ["V", "2a", 0, 0, 0], ["V", "2b", 0.5, 0, 0], ["O", "4e", 0.0419, 0.2108, 0.7023], ["O", "4e", 0.25, 0.5784, 0.5181], ["O", "4e", 0.4574, 0.2016, 0.7134]], "relaxed_in": "r²SCAN+U (U = 1 eV on Ce and 1 eV on V)", "starting_structure": "a measured one from the Crystallography Open Database"}, "ground_state": {"method": "r²SCAN+U", "program": "dft", "energy_above_hull_meV_per_atom": 0, "magnetic_order": "ferrimagnetic", "kind_of_order_is_decided_in_this_method": false}, "notes_on_the_results": {"notes": ["The hybrid's run starts from a semilocal one with whole bands filled, and that did not reach self-consistency, as can happen where it has no gap.", "The remaining notes are on the crystal's structure and ground state.", "The crystal's structure is within 0.1 Å of space group Pnma.", "The crystal's relaxation began in space group Pnma with 20 atoms in the primitive cell, and didn't keep that symmetry.", "One compound that might be among its lowest competing phases, Ce₁₆O₂₇ (from the Materials Project, space group P1, with 86 atoms in its primitive cell), went uncalculated, so the energy above the hull may be too low.", "Learned potentials relaxed some other structures of this formula and put them higher, and DFT didn't calculate them, so one may still be lower.", "The magnetic order is undecided, since the lowest states are too close to rank with confidence.", "The gap depends on the order: in r²SCAN+U and on the same k-points, another state, with opposed spins and no net moment, has a gap that is 0.10 eV wider."]}, "run_times": {"this_calculation": ["HSE06 single point (20 atoms, 36 k-points, spin-polarised): 48 min on 16 vCPUs (AMD EPYC).", "HSE06 DFPT permittivity and Born charges with their ground state, with its SCF unconverged, 2 runs (20 atoms, 36 k-points, spin-polarised): 83 s to 2.5 min each on 32 vCPUs (AMD EPYC).", "Together these used 15 vCPU-hours."]}}